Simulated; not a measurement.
{"formula": "Sm2GaSbO7", "space_group": "Imma", "property": "relaxed structure and formation energy", "method": {"name": "r²SCAN", "program": "our DFT code", "known_error": "On compounds of trivalent lanthanides with 4f in the core in our tests, it missed measured volumes by 1.5% and five formation enthalpies by 0.1 eV per atom on average. Its competing phases and elements may have used any of our builds. Put on one zero, their energies agreed within 0.13 meV per atom in nine of ten, but about one magnetic run in fifty ended in another state."}, "notes": ["A learned potential took the relaxation's first steps, and DFT finished it. No distortion of lower symmetry was looked for, except any that an order of spins or orbitals brings, so the crystal may be unstable against one.", "The values with spin–orbit coupling rest on a further run, with no atom moved. All the others leave it out.", "The hull is built from a list of measured and predicted phases of these elements, in the same method. Most of those were relaxed by a learned potential and then loosely by DFT, which in a few left the potential's cell as it was.", "A label such as Sm1 counts that element's sites, in the structure's order.", "Our list of phases has no other structure of this formula, so none was compared.", "Sm is calculated as trivalent, with its 4f electrons held in the core, so their moment and levels are left out. Its PAW file is pslibrary's, regenerated with an added f projector that was set by agreement with VASP.", "Holding 4f in the core leaves false steps in formation energy from one lanthanide to the next. In our tests against measurement, and relative to La₂O₃, the sesquioxides in plain r²SCAN are bound too weakly by 0.4 eV for each Pr, 0.25 for Nd and 0.1 for Sm, and too strongly by up to 0.1 for Tb to Er and 0.2 for Tm. Gd's and Lu's, with 4f in the valence, are 0.15 and 0.2 too weak on that scale. The steps are smaller in alloys. The energy above the hull mostly cancels these steps. A frozen 4f shell overstates the lanthanides' contraction. In our r²SCAN tests against measured cells, insulators' volumes were typically 2% too large with Pr or Nd and 1 to 2% too small with Dy to Tm, against 0.5% too large with Y, La or Lu. Sm's empty 4f level may really lie below the conduction band, and narrow the gap.", "The gap in r²SCAN is usually too narrow, unless a real 4f level lies inside it.", "Its values with spin–orbit coupling are our DFT code's without it, plus the changes that VASP finds in r²SCAN, since our DFT code can't add it with our PAW files that hold 4f electrons in the core."], "values": {"formation_energy_eV_per_atom": -2.774, "energy_above_hull_meV_per_atom": 5, "band_gap_eV": 3.18, "gap_is_direct": false, "least_direct_gap_eV": 3.23, "density_g_per_cm3": 7.28, "volume_Å3_per_atom": 12.52, "magnetic_order_without_4f_moments": "none", "formation_energy_with_spin_orbit_eV_per_atom": -2.765, "band_gap_with_spin_orbit_eV": 3.18, "least_direct_gap_with_spin_orbit_eV": 3.24, "dimensions_of_bonding": 3, "is_polar": false, "nearest_neighbours_Å": {"Sb–O": 1.97, "Ga–O": 1.99, "Sm–O": 2.22}, "neighbours": {"Sm1 and Sm2": "8 O (2 at 2.22 to 2.25 and 6 at 2.53 to 2.54 Å, the nearest two 180° apart)", "Ga": "6 O (2 at 1.99 and 4 at 2.04 Å) [GaO₆ octahedron, angles 82 to 98°]", "Sb": "6 O (4 at 1.97 and 2 at 2.01 Å) [SbO₆ octahedron, angles 83 to 97°]", "O1": "4 Sm (2 at 2.22 and 2 at 2.25 Å)", "O2": "2 Sb at 2.01 Å (133° apart) and 2 Sm at 2.54 Å", "O3": "2 Ga at 1.99 Å (131° apart) and 2 Sm at 2.54 Å", "O4": "1 Sb at 1.97 Å, 1 Ga at 2.04 Å (Sb–O–Ga 131°) and 2 Sm at 2.53 and 2.54 Å"}, "shortest_distances_of_other_pairs_Å": {"Sm–Sm": 3.62, "Sm–Sb": 3.62, "Ga–Ga": 3.62, "Sm–Ga": 3.65, "Ga–Sb": 3.65, "Sb–Sb": 3.68}, "lowest_mixture_of_other_formulas": [{"formula": "SmSbO4", "space_group": "P2_1/c", "share_of_atoms": 0.436, "formation_energy_eV_per_atom": -2.592, "structure_is_from": "the Materials Project"}, {"formula": "Sm3Ga5O12", "space_group": "Ia-3d", "share_of_atoms": 0.364, "formation_energy_eV_per_atom": -2.786, "structure_is_from": "the Materials Project"}, {"formula": "Sm3SbO7", "space_group": "Cmcm", "share_of_atoms": 0.2, "formation_energy_eV_per_atom": -3.175, "structure_is_from": "the Materials Project"}], "energy_above_that_mixture_meV_per_atom": 5}, "structure": {"cell": {"a": 7.248, "b": 7.368, "c": 10.318}, "sites": [["Sm", "4a", 0, 0, 0], ["Sm", "4c", 0.25, 0.25, 0.25], ["Ga", "4d", 0.25, 0.25, 0.75], ["Sb", "4b", 0, 0, 0.5], ["O", "4e", 0, 0.25, 0.1255], ["O", "4e", 0, 0.25, 0.422], ["O", "4e", 0, 0.25, 0.83], ["O", "16j", 0.2016, 0.0414, 0.6252]], "relaxed_in": "r²SCAN", "before_relaxation": {"source": "a guess, made by putting other elements into another crystal's structure, and relaxing or resizing it with learned potentials", "space_group": "Imma", "cell": {"a": 7.267, "b": 7.374, "c": 10.348}, "sites": [["Sm", "4a", 0, 0, 0], ["Sm", "4c", 0.25, 0.25, 0.25], ["Ga", "4d", 0.25, 0.25, 0.75], ["Sb", "4b", 0, 0, 0.5], ["O", "4e", 0, 0.25, 0.1256], ["O", "4e", 0, 0.25, 0.421], ["O", "4e", 0, 0.25, 0.8318], ["O", "16j", 0.203, 0.0394, 0.6253]]}}, "notes_on_the_results": {"notes": ["Through its 8 O, Sm1 shares edges with 6 Sm, 4 Ga and 2 Sb. Through its 8 O, Sm2 shares edges with 6 Sm, 2 Ga and 4 Sb. Through its 6 O, Ga shares edges with 6 Sm, and corners with 2 Ga (Ga–O–Ga 131°) and 4 Sb. Through its 6 O, Sb shares edges with 6 Sm, and corners with 4 Ga and 2 Sb (Sb–O–Sb 133°).", "The formation energy is relative to rhombohedral Sm, α-Ga, rhombohedral Sb and O₂ molecules.", "The relaxed crystal is itself among the listed phases, one built by analogy with a form of Gd₂GaSbO₇.", "No moments survive from a start with parallel spins.", "The band gap is indirect, from a point near k = (0.62, 0, 0) to Γ. The least direct gap lies at Γ. Here k is in the reciprocal axes of the conventional cell.", "In VASP's r²SCAN, the gap with spin–orbit coupling is 3.18 eV, against 3.17 eV without it."]}, "run_times": {"relaxation_and_ground_state": ["The learned potential PET-OMat, first guess at the structure, which DFT may not use (22 atoms): 12 s on 4 vCPUs (AMD EPYC).", "Our DFT code, r²SCAN single point, 2 runs (22 atoms): 35 s (45 k-points, spin-polarised) and 38 s (5×5×5 k-mesh) on 4 vCPUs (Intel Xeon).", "Our DFT code, r²SCAN relaxation (22 atoms, 45 k-points, 5 steps): 16 s on 16 vCPUs (Intel Xeon).", "Our DFT code, r²SCAN single point with band energies (22 atoms, 45 k-points, bands at 55 k-points): 31 s on 16 vCPUs (Intel Xeon).", "Our DFT code, r²SCAN single point with band energies, 2 runs (22 atoms, 45 k-points): 28 s (bands at 11 k-points) and 32 s (bands at 15 k-points) on 4 vCPUs (Intel Xeon)."]}}